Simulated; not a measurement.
{"formula": "YZn12", "space_group": "I4/mmm", "property": "surface energy and work function", "of": {"face": "(1 1 0)", "terminations": ["half a plane of Zn, with 2 Zn at 0.90 Å and 2 Zn at 1.80 Å beneath it as cut", "half a plane of Zn, with 2 Zn at 0.84 Å and YZn2 at 2.20 Å beneath it as cut"]}, "method": {"name": "r²SCAN on a slab", "program": "dft", "known_error": "In our r²SCAN tests, work functions were 0.2 eV too low on average and up to 0.7 (37 faces of 16 crystals), and five elements' mean surface energies within 21% of measurement; compounds' are untested."}, "notes": ["The surface stress is rough: in our test on one face of a metal, it went from 0.8 to 1.9 N/m with the mesh and the thickness.", "The cut leaves half of one plane on each side, and a face that ends in a whole plane can have very different values.", "The cut breaks 56.8 Zn–Zn (2.54 to 3.13 Å) and 9.5 Y–Zn (3.11 to 3.35 Å) bonds per nm², for the two new faces together.", "The slab's two sides differ, so its energy and stress are their means, and any pair of numbers is in the order of the terminations.", "The slab is bare and stoichiometric. A learned potential (PET-OMat) chose its cut and starting positions, from which r²SCAN relaxed it, with its middle held. A reconstruction may have been missed, and no other thickness was tried."], "values": {"mean_surface_energy_J_per_m2": 1.29, "work_function_eV": [4.42, 4.28], "mean_tensile_surface_stress_averaged_over_directions_N_per_m": 1.5, "outer_atoms_move_out_from_slab_middle_A": [{"Zn": -0.23}, {"Zn": -0.25}]}, "structure": {"cell": {"a": 8.755, "c": 5.123}, "sites": [["Y", "2a", 0, 0, 0], ["Zn", "8f", 0.25, 0.25, 0.25], ["Zn", "8i", 0.3548, 0, 0], ["Zn", "8j", 0.2817, 0.5, 0]], "relaxed_in": "r²SCAN", "starting_structure": "a measured one from the Crystallography Open Database", "slab": {"atoms": 52, "thickness_A": 12.4, "surface_cell": {"a": 6.7, "b": 9.87, "gamma": 73.6}}}, "ground_state": {"method": "r²SCAN", "program": "dft", "energy_above_hull_meV_per_atom": 0, "magnetic_order": "none"}, "notes_on_the_results": {"notes": ["Another cut of this face gives 1.34 J/m², as the mean of its two sides.", "Another cut of this face gives 1.32 J/m²."]}, "run_times": {"this_property": ["The learned potential PET-OMat, first guess at the structure, which DFT may not use (13 atoms): 8 s on 4 vCPUs (Intel Xeon).", "The learned potential PET-OMat, screening and relaxations of candidate slabs, 3 runs (at most 112 atoms): from 1.8 min (1 face) to 7.2 min (12 faces) on 16 vCPUs (AMD EPYC), summing to 11 min.", "r²SCAN relaxation in a fixed cell, 8 runs (cell with vacuum): from 55 s (52 atoms, 24 k-points, 4 steps) to 4.8 min (78 atoms, 18 k-points, 5 steps) on 16 vCPUs, summing to 17 min.", "r²SCAN single point, 15 runs: from 15 s (13 atoms, 11×11×11 k-mesh) to 5.5 min (78 atoms, 45 k-points, cell with vacuum) on 16 vCPUs (AMD EPYC), summing to 25 min.", "Together these used 14 vCPU-hours.", "These runs were for 8 cuts of its faces together."]}}